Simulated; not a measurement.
{"formula": "Hf2SiAs3", "space_group": "P-4m2", "property": "optical response and colour of a metal", "method": {"name": "r²SCAN", "program": "dft", "known_error": "In our tests on 21 metals, its reflectance near 633 nm missed the measured one by 4 percentage points in the median, but by 19 to 28 in copper, TiN and AuAl₂, and in an earlier test by 38 in VN."}, "notes": ["The spectrum is that of independent particles, without local fields or spin–orbit coupling. The free electrons' damping isn't calculated, but taken as 0.1 eV. The transitions between bands are smeared by 0.1 eV, and their lifetimes, which would smooth peaks and dips, are left out.", "A reflectance is a flat surface's at normal incidence, and the colour is that of its mirror reflection in daylight. They and ε are means over polarisations. The film is free-standing and has that mean ε, and the sunlight is AM1.5G. The sphere is far smaller than the wavelength, and a value for a range is a mean over photon energy. The dip is the lowest clear local minimum from 390 to 750 nm, and its place is only rough.", "The lowest plasmon is taken as the first energy at which ε₁ rises through zero with an ε₂ under 2, or under 5 if that zero is sharp. The strongest peak of energy loss can lie far higher. Over 8 eV ε₁ often grazes zero, so the plasmon can be many eV wide, and another zero could have counted. Its energy hasn't been tested against measurement."], "structure": {"cell": {"a": 3.644, "c": 8.174}, "sites": [["Hf", "2g", 0, 0.5, 0.2649], ["Si", "1a", 0, 0, 0], ["As", "1b", 0.5, 0.5, 0], ["As", "2g", 0, 0.5, 0.615]], "relaxed_in": "r²SCAN", "starting_structure": "a calculated one from the Materials Project"}, "values": {"unscreened_plasma_energy_of_free_electrons_eV": 3.92, "least_unscreened_plasma_energy_over_polarisations_eV": 1.98, "polarisation_of_plasmon_and_onset": "across c", "lowest_plasmon_eV": 19.77, "interband_onset_eV": null, "reflectance_percent": {"450 nm": 49, "550 nm": 48, "633 nm": 48, "650 nm": 48}, "permittivity_at_633_nm": {"ε1": 9.8, "ε2": 18}, "dip_in_reflectance": {"wavelength_nm": 740, "reflectance_percent": 43}, "interband_ε2": {"0.5 eV": 52, "0.75 eV": 29, "1 eV": 26, "1.25 eV": 20, "1.5 eV": 13, "2 eV": 18, "3 eV": 18, "5 eV": 15}, "colour_CIELAB": {"L*": 75, "a*": 0, "b*": -1, "C*": 1}, "sunlight_absorbed_by_an_opaque_piece_percent": 48, "daylight_through_a_10_nm_film_percent": 24, "width_of_hyperbolic_range_eV": 0.0, "absorption_of_a_small_sphere_in_water_um2_per_um3": {"400 to 700 nm": 10, "700 to 1350 nm": 5.6}, "mean_interband_ε2_from_800_to_2500_nm": 25}, "ground_state": {"method": "r²SCAN", "program": "dft", "energy_above_hull_meV_per_atom": 11, "magnetic_order": "none"}, "notes_on_the_results": {"notes": ["The free electrons' plasma energy is 3.92 eV (4.6 across c and 2.0 along c). The plasmon is given for light polarised across c, where the crystal conducts best. That polarisation's ε₁ first rises through zero at 1.58 eV, but with an ε₂ of 13 that is too damped to count as a plasmon. The lowest zero that is sharp, or has little loss, is the plasmon at 19.77 eV.", "Up to 8 eV, the mean ε₂ of the transitions between bands has a local peak of 19 at 2.5 eV. For light polarised across c, the ε₂ of the transitions between bands is already over 1 at 0.3 eV, the lowest energy that is looked at, so no onset is given. A clear window, in which it stays under 1 just above the plasmon, is looked for only where the plasmon lies under 5 eV.", "At 633 nm, depending on the polarisation, it reflects 50% across c and 44% along c, a contrast of 5 points by the unrounded values.", "Between 0.5 and 5 eV, a small sphere of it in water absorbs with its most prominent peak at 1.58 eV, where its cross-section for each volume is 8.9 μm² per μm³ and ε is −0.19 + 14i for the polarisation that absorbs most. By 5 eV that cross-section has risen further, to 35. The sphere's plasmon needs ε₁ near −3.5 and a small ε₂.", "From 0.57 eV to 1.58 eV, ε₁ is negative for one polarisation and positive for another, and that is the widest of several such stretches. But to count as hyperbolic it has to be larger in size than ε₂ in both, and no such range is 0.05 eV wide. Within that stretch it comes nearest at 0.80 eV, where ε is −18 + 38i across c and 8.0 + 17i along c."]}, "run_times": {"this_property": ["r²SCAN single point with independent-particle optics (6 atoms, 576 k-points, 43 empty bands, k·p interpolation between the k-points): 14 min on 4 vCPUs (AMD EPYC)."]}}